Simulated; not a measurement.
{"formula": "BiMnFeCmO6", "space_group": "P2_1", "property": "relaxed structure and formation energy", "method": {"name": "r²SCAN+U (U = 1.7 eV on Mn and 2.5 eV on Fe)", "program": "dft", "known_error": "On oxides and halides with a U in our tests, it missed measured formation enthalpies by 0.03 eV per atom and volumes by 1% on average."}, "notes": ["DFT took every step of the relaxation. No distortion of lower symmetry was looked for, except any that an order of spins or orbitals brings, so the crystal may be unstable against one.", "The values with spin–orbit coupling rest on a further run, with no atom moved and the spins started along c. All the others leave it out. With Pa to Cm we haven't tested the coupling's effect on the formation energy against measurement, and it can differ much between functionals and between programs.", "The hull is built from a list of measured and predicted phases of these elements, in the same method. Most of those were relaxed by a learned potential and then loosely by DFT, which in a few left the potential's cell as it was.", "The energies of the metals with a U, and of O₂, F₂ and Cl₂, each have a shift that is fitted to measured formation enthalpies.", "The density takes Cm's mass number as 247.", "A label such as O1 counts that element's sites, in the structure's order.", "Our list of phases has no other structure of this formula, so none was compared.", "Nearly all the compounds of Cm from which the hull is built are copies of like elements' compounds, so a missing competing phase is likelier than usual.", "Curium has no stable isotope, so this crystal is radioactive.", "In our tests on oxides, the gap in r²SCAN with a U missed measured ones by 0.5 eV on average, and was about as often too wide as too narrow.", "r²SCAN+U can choose the wrong magnetic order, or give one to a crystal that really has none."], "caution": "Some of these results are doubtful; see the notes after them.", "structure": {"cell": {"a": 5.345, "b": 5.657, "c": 7.792, "beta": 89.55}, "sites": [["Bi", "2a", 0.2395, 0, -0.0045], ["Mn", "2a", 0.2513, 0.4509, 0.2534], ["Fe", "2a", 0.2497, 0.4512, 0.7507], ["Cm", "2a", 0.2659, 0.8919, 0.4988], ["O", "2a", 0.0479, 0.7655, 0.7868], ["O", "2a", 0.0678, 0.7375, 0.2045], ["O", "2a", 0.1596, 0.4807, 0.4888], ["O", "2a", 0.3464, 0.4193, 0.0141], ["O", "2a", 0.442, 0.1717, 0.3048], ["O", "2a", 0.4571, 0.1443, 0.7049]], "relaxed_in": "r²SCAN+U (U = 1.7 eV on Mn and 2.5 eV on Fe)", "before_relaxation": {"source": "a guess, made by putting other elements into another crystal's structure, with its cell estimated from like compounds, by learned potentials and a fit to DFT's volumes", "space_group": "P2_1", "cell": {"a": 5.347, "b": 5.498, "c": 7.769, "beta": 91.03}, "sites": [["Bi", "2a", 0.2337, 0, 0.0012], ["Mn", "2a", 0.2505, 0.4455, 0.2518], ["Fe", "2a", 0.2539, 0.4455, 0.7514], ["Cm", "2a", 0.2641, 0.8948, 0.5014], ["O", "2a", 0.038, 0.7435, 0.7947], ["O", "2a", 0.0501, 0.7223, 0.1962], ["O", "2a", 0.1568, 0.4766, 0.4874], ["O", "2a", 0.3469, 0.4125, 0.015], ["O", "2a", 0.4459, 0.1686, 0.3081], ["O", "2a", 0.4702, 0.1526, 0.6988]]}}, "values": {"formation_energy_eV_per_atom": -2.15, "energy_above_hull_meV_per_atom": 69, "band_gap_eV": 0.67, "gap_is_direct": false, "least_direct_gap_eV": 1.6, "density_g_per_cm3": 9.34, "volume_Å3_per_atom": 11.78, "magnetic_order": "ferrimagnetic", "kind_of_order_is_decided_in_this_method": true, "net_moment_μB_per_formula_unit": 0.0, "formation_energy_with_spin_orbit_eV_per_atom": -2.093, "band_gap_with_spin_orbit_eV": 0.63, "dimensions_of_bonding": 3, "is_polar": true, "nearest_neighbours_Å": {"Mn–O": 1.9, "Fe–O": 2.09, "Bi–O": 2.26, "Cm–O": 2.33}, "neighbours": {"Bi": "8 O at 2.26 to 2.82 Å [1 more O at 3.17 Å]", "Mn": "6 O at 1.90 to 1.94 Å [MnO₆ octahedron]", "Fe": "6 O at 2.09 to 2.13 Å [FeO₆ octahedron, angles 86 to 94°]", "Cm": "8 O at 2.33 to 2.68 Å [1 more O at 3.11 Å]", "O1": "1 Mn at 1.94 Å, 1 Fe at 2.10 Å, 2 Bi at 2.34 and 2.73 Å and 1 Cm at 2.62 Å", "O2": "1 Mn at 1.93 Å, 1 Fe at 2.11 Å (Mn–O–Fe 149°), 2 Bi at 2.38 and 2.64 Å and 1 Cm at 2.68 Å", "O3": "1 Mn at 1.90 Å, 1 Fe at 2.11 Å and 2 Cm at 2.33 and 2.40 Å", "O4": "1 Mn at 1.94 Å, 1 Fe at 2.13 Å and 2 Bi at 2.26 and 2.44 Å", "O5 and O6": "1 Mn at 1.92 to 1.93 Å, 1 Fe at 2.09 to 2.11 Å (Mn–O–Fe 149 to 150°), 2 Cm at 2.38 to 2.58 Å and 1 Bi at 2.66 to 2.82 Å"}, "shortest_distances_of_other_pairs_Å": {"Mn–Cm": 3.14, "Fe–Cm": 3.17, "Bi–Fe": 3.19, "Bi–Mn": 3.25, "Cm–Cm": 3.78, "Bi–Bi": 3.82, "Mn–Fe": 3.87, "Bi–Cm": 3.92}, "lowest_mixture_of_other_formulas": [{"formula": "Bi2O3", "space_group": "P2_1/c", "share_of_atoms": 0.25, "formation_energy_eV_per_atom": -1.373, "structure_is_from": "the Materials Project"}, {"formula": "Fe5Cm3O12", "space_group": "Ia-3d", "share_of_atoms": 0.25, "formation_energy_eV_per_atom": -2.473, "structure_is_by_analogy": true}, {"formula": "MnCmO3", "space_group": "Pnma", "share_of_atoms": 0.219, "formation_energy_eV_per_atom": -2.889, "structure_is_by_analogy": true}, {"formula": "Mn2CmO5", "space_group": "Pbam", "share_of_atoms": 0.15, "formation_energy_eV_per_atom": -2.572, "structure_is_by_analogy": true}, {"formula": "MnFe2O4", "space_group": "Fd-3m", "share_of_atoms": 0.131, "formation_energy_eV_per_atom": -1.826}], "energy_above_that_mixture_meV_per_atom": 69}, "notes_on_the_results": {"notes": ["Through its 8 O, Bi shares faces with 1 Mn and 1 Fe, edges with 2 Bi, 2 Mn, 2 Fe and 2 Cm, and corners with 2 Bi, 1 Mn, 1 Fe and 4 Cm. Through its 6 O, Mn shares faces with 1 Bi and 1 Cm, edges with 2 Bi and 2 Cm, and corners with 1 Bi, 6 Fe and 1 Cm. Through its 6 O, Fe shares faces with 1 Bi and 1 Cm, edges with 2 Bi and 2 Cm, and corners with 1 Bi, 6 Mn and 1 Cm. Through its 8 O, Cm shares faces with 1 Mn and 1 Fe, edges with 2 Bi, 2 Mn, 2 Fe and 2 Cm, and corners with 4 Bi, 1 Mn, 1 Fe and 2 Cm.", "The formation energy is relative to rhombohedral Bi, Mn's fitted energy, Fe's fitted energy, antiferromagnetic distorted double hcp Cm and O₂'s fitted energy.", "The relaxed crystal is itself among the listed phases, one built by analogy with a form of NdBiMnFeO₆.", "Occupations of the d shells' natural orbitals, out of 1 for each spin, with U = 2.5 eV on Fe and 1.7 eV on Mn: Mn, majority 0.99 × 3, 0.54, 0.53 and minority 0.29, 0.28, 0.13, 0.12, 0.11; Fe, majority 1.00 × 2, 0.99, 0.97, 0.96 and minority 0.97, 0.13, 0.11, 0.05, 0.04.", "The electrons with a U may settle in several states, and this is the lowest that a search found in this cell.", "The band gap runs from the top of the valence bands at Γ in the spin of the negative moments to the bottom of the conduction bands at a point near k = (0.5, 0.46, 0) in the other. The least direct gap within one spin lies at a point near k = (0.43, 0.36, −0.1). Here k is in the reciprocal axes of the conventional cell.", "Spin–orbit coupling changes the gap by at most a third, and on average narrows the direct gaps by under a third of the least one, so the bands are taken not to be inverted by it."]}, "run_times": {"relaxation_and_ground_state": ["r²SCAN+U single point, 5 runs (20 atoms, spin-polarised): from 34 s (24 k-points, light settings) to 14 min (36 k-points) on 4 vCPUs (Intel Xeon), summing to 24 min.", "r²SCAN+U single point, 51 runs (spin-polarised): from 77 s (20 atoms, 72 k-points, light settings) to 11 min (20 atoms, 192 k-points) on 16 vCPUs, summing to 2.8 h.", "r²SCAN+U single point (40 atoms, 96 k-points, spin-polarised): 12 min on 32 vCPUs (Intel Xeon).", "r²SCAN+U search for the lowest filling of the orbitals, 3 runs (20 atoms, 12 k-points, spin-polarised, light settings): 85 s to 5.5 min each on 4 vCPUs (Intel Xeon), summing to 12 min.", "r²SCAN+U relaxation, 5 runs (spin-polarised): from 8.6 min (20 atoms, 72 k-points, 7 steps) to 32 min (40 atoms, 45 k-points, 16 steps) on 16 vCPUs (Intel Xeon), summing to 86 min.", "r²SCAN+U single point with band energies, 4 runs (20 atoms, spin-polarised): from 67 s (60 k-points, bands at 21 k-points) to 3.7 min (192 k-points, bands at 44 k-points) on 16 vCPUs (Intel Xeon), summing to 11 min.", "r²SCAN+U+SOC single point with band energies, 2 runs (20 atoms, 60 k-points): 7.6 min (bands at 21 k-points) and 32 min (with a search for the band edges over many further k-points) on 16 vCPUs (Intel Xeon).", "Together these used 91 vCPU-hours."]}}